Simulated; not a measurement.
{"formula": "NaAcCd2O4", "space_group": "I4/mmm", "property": "orbital make-up of the electronic states", "method": {"name": "r²SCAN, with Löwdin's projections of the states", "program": "our DFT code", "known_error": "In our tests on 61 crystals, our DFT code and VASP agreed within 0.05 eV on a centre and 1 point on a share nine times in ten, but another choice of orbitals often changes a share by 10 to 60% of itself, and typically moves a centre by 0.1 eV, or by 0.3 for an early metal's d and 0.7 for a metal's p."}, "notes": ["Our DFT code projects the states on free atoms' orbitals, made orthogonal by Löwdin's method, and our own script averages over energy, so counts and shares are approximate.", "A shell's centre is the mean energy of the middle 80% of its filled states, over all its element's atoms, and its marks are the means around their 10% and 90% points. Its count includes its share of the bonds, so a formally empty shell has one too.", "What a shell has below the lowest energy that is counted, as in the 2s bands of N, O and F, is left out, so its count can be short.", "In our tests against measurement (in arXiv:1505.05245 and arXiv:2007.11150), r²SCAN put the d states of Zn and Cd 1.6 to 3.2 eV too high.", "Energies are from the valence-band top, and states are counted down to −12 eV, or −17 for Cd 4d. A shell may have gaps between its marks, so its centre is a mean and needn't be a level. Weight in a distant band can pull a mark far out, and the centre too.", "The shares of the highest filled and the lowest empty state are means over any states that are degenerate with them. Those within 0.3 eV can differ, since a flatter band nearby can outweigh that state.", "The d shell of Ac is wide enough to take in part of the neighbours' states, so its weight in the filled states can be too high.", "The f shell of Ac is empty in the free atom, so its count is mixed in from other states, and its weight in the filled states depends much on the projection.", "The values leave out spin–orbit coupling.", "The remaining notes are on the crystal's structure and ground state.", "The gap of an oxide of Zn, Cd, In or tetravalent Sn in r²SCAN is often half the real one.", "With spin–orbit coupling a gap in r²SCAN is usually too narrow, so it needn't be nearer the real one than the gap without."], "caution": "Some of these results are doubtful; see the notes after them.", "structure": {"cell": {"a": 4.901, "c": 9.762}, "sites": [["Na", "2a", 0, 0, 0], ["Cd", "4d", 0, 0.5, 0.25], ["Ac", "2b", 0, 0, 0.5], ["O", "4c", 0, 0.5, 0], ["O", "4e", 0, 0, 0.2429]], "relaxed_in": "r²SCAN", "starting_structure": "a calculated one from the Alexandria database"}, "values": {"filled_shells": {"Cd 4d": {"electrons_per_atom": 9.9, "centre_eV": -7.43, "lower_mark_eV": -7.7, "upper_mark_eV": -6.9}, "Ac 6d": {"electrons_per_atom": 1.4, "centre_eV": -2.82, "lower_mark_eV": -5.2, "upper_mark_eV": -1.4}, "Ac 5f": {"electrons_per_atom": 0.6, "centre_eV": -2.01, "lower_mark_eV": -5.3, "upper_mark_eV": -0.6}, "O 2p": {"electrons_per_atom": 5.0, "centre_eV": -1.8, "lower_mark_eV": -3.9, "upper_mark_eV": -0.7}}, "shares_within_0.3_eV_of_the_valence_band_top_percent": {"O 2p": 82, "Ac 5f": 5, "Ac 6d": 1, "the rest": 12}, "shares_within_0.3_eV_of_the_conduction_band_bottom_percent": {"O 2p": 9, "Ac 6d": 1, "the rest": 90}, "shares_of_the_highest_filled_state_percent": {"O 2p": 84, "Ac 5f": 4, "the rest": 12}, "shares_of_the_lowest_empty_state_percent": {"Ac 6d": 1, "the rest": 98}}, "ground_state": {"method": "r²SCAN", "program": "our DFT code", "energy_above_hull_meV_per_atom": 61, "magnetic_order": "none"}, "notes_on_the_results": {"notes": ["The rest of the states lies in shells that aren't named, such as most elements' outer s, or in no orbital, as between the atoms. At the conduction-band bottom it is so large that the named shells are a poor description. Most metals' empty p shells aren't projected on, so their neighbours' counts and shares take in part of that weight."]}, "run_times": {"this_property": ["Our DFT code, r²SCAN single point with density of states (8 atoms, 7×7×7 k-mesh, 13×13×13 k-mesh for the density of states): 6 s on 16 vCPUs (AMD EPYC)."]}}